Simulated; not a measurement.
{"formula": "Mg3ZnO4", "space_group": "Pm-3m", "property": "Seebeck coefficient against doping and temperature", "of": {"carriers": "electrons"}, "method": {"name": "Boltzmann equation at a constant relaxation time, on HSE06's bands with spin–orbit coupling, as our own script fitted them to its levels and r²SCAN's", "program": "The DFT code and BoltzTraP2 26.3.1"}, "notes": ["BoltzTraP2 interpolated the bands from 174 k-points that symmetry leaves distinct, and misses further points near the edges by about 1 meV.", "Each mass is that of one parabolic band with as many electrons and the same conductivity or Seebeck coefficient.", "While one sign of carrier conducts, the coefficient depends on how the relaxation time changes with energy, and not on its length. The second set of values has scattering in proportion to the density of states, which in doped crystals missed measurements by more, nearly always falling short, and sometimes had the wrong sign.", "The highest power factor is sought among the dopings of 10¹⁷ to 10²¹ per cm³ that give the coefficient the carriers' own sign, and leave the Fermi level within 0.5 eV of the gap.", "Doping only moves the Fermi level in the static crystal's bands, which is crude at 10²¹ per cm³. Phonon drag and polarons are left out, and whether the crystal can be so doped or so heated isn't calculated.", "The remaining notes are on the crystal's structure and ground state.", "The gap in r²SCAN is typically 20 to 30% too narrow, by our tests."], "caution": "Some of these results are doubtful; see the notes after them.", "values": {"net_doping_per_cm3": [1e+18, 1e+19, 1e+20, 1e+21], "seebeck_coefficient_microvolt_per_K": {"300 K": [-340, -157, -43, null], "600 K": [-430, -237, -83, null], "900 K": [-483, -288, -117, null]}, "seebeck_coefficient_with_scattering_by_density_of_states_microvolt_per_K": {"300 K": [-292, -119, -26, null], "600 K": [-382, -193, -53, null], "900 K": [-434, -241, -80, null]}, "conductivity_over_relaxation_time_1e18_per_ohm_m_s": {"300 K": [0.092, 0.91, 8.5, null], "600 K": [0.089, 0.89, 8.5, null], "900 K": [0.087, 0.87, 8.3, null]}, "fermi_level_above_the_conduction_band_bottom_eV": {"300 K": [-0.04, 0.04, 0.25, null], "600 K": [-0.13, 0.0, 0.24, null], "900 K": [-0.24, -0.05, 0.22, null]}, "conductivity_mass_in_electron_masses": {"300 K": [0.31, 0.31, 0.33, null], "600 K": [0.32, 0.32, 0.33, null], "900 K": [0.32, 0.32, 0.34, null]}, "seebeck_mass_in_electron_masses": {"300 K": [0.3, 0.3, 0.31, null], "600 K": [0.31, 0.31, 0.31, null], "900 K": [0.31, 0.31, 0.31, null]}, "highest_power_factor_over_relaxation_time_1e10_W_per_m_K2_s": {"300 K": 2.3, "600 K": 6.4, "900 K": 12}, "doping_at_that_power_factor_per_cm3": {"300 K": 2e+19, "600 K": 4e+19, "900 K": 8e+19}, "seebeck_coefficient_at_that_power_factor_microvolt_per_K": {"300 K": -129, "600 K": -131, "900 K": -134}, "gap_of_these_bands_eV": 4.2}, "structure": {"cell": {"a": 4.223}, "sites": [["Mg", "3c", 0, 0.5, 0.5], ["Zn", "1a", 0, 0, 0], ["O", "1b", 0.5, 0.5, 0.5], ["O", "3d", 0.5, 0, 0]], "relaxed_in": "r²SCAN", "starting_structure": "a calculated one from the Materials Project"}, "ground_state": {"method": "r²SCAN", "program": "dft", "energy_above_hull_meV_per_atom": 22, "magnetic_order": "none"}, "notes_on_the_results": {"notes": ["The bands are r²SCAN's, corrected by a fit to HSE06's own levels at 40 k-points. Near the edges the fit misses a point that is left out of it by about 1 meV, on average.", "The bands have a gap of 4.20 eV, against a gap of 3.05 eV in r²SCAN with spin–orbit coupling.", "Within 0.3 eV of their bottom, the conduction bands have minima at Γ (one valley).", "A null Seebeck coefficient at one doping is where the Fermi level would lie over 0.5 eV beyond the gap, which wasn't calculated."], "on_the_method": {"known_error": "In our only tests with gaps over 1 eV in r²SCAN, on three oxides and TiCoSb, whose gaps reach 2.2 eV, it fell short of all 14 measured coefficients, typically by a third."}}, "run_times": {"this_property": ["r²SCAN+SOC single point with band energies, 2 runs (8 atoms, 128 k-points): 11 s (bands at 10 k-points) and 14 s (bands at 28 k-points) on 4 vCPUs (AMD EPYC).", "r²SCAN+SOC single point with band energies, 2 runs (8 atoms, 128 k-points): 8 s (bands at 98 k-points) and 9 s (bands at 88 k-points) on 16 vCPUs (AMD EPYC).", "Gaussian-process model of a hybrid's correction to the bands, 3 runs: 1 to 2 s each on 4 vCPUs, summing to 4 s.", "HSE06+SOC single point with band energies, 2 runs (8 atoms, 5×5×5 k-mesh, light settings): 46 s (bands at 12 k-points) and 67 s (bands at 18 k-points) on 16 vCPUs (AMD EPYC).", "BoltzTraP2, band interpolation and Boltzmann transport (8 atoms, 4 bands, 174 irreducible k-points): 5 s on 4 vCPUs (Intel Xeon).", "BoltzTraP2, band interpolation and search for valleys (8 atoms, 4 bands, 174 irreducible k-points): 3 s on 4 vCPUs (Intel Xeon).", "Together these used 37 vCPU-minutes."]}}